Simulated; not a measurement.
{"material": "Na(110) on Al-ended V₂AlC(0001) (211 MAX structure)", "family": "metal films on conducting carbides and nitrides", "design": {"metal": "Na(110)", "substrate": "V2AlC(0001):Al"}, "interface": "Na(110) on Al-ended V₂AlC(0001) (211 MAX structure)", "metal_structure": "bcc", "model": "A clean film on a clean face, at 0 K. It is strained to a common cell with at least six of its atoms to a layer, and never to a smaller one or a multiple of that, even where the two lattices match, so it usually meets the face at many different sites. The work of adhesion is the work to part them, or twice the metal's surface energy if that is less. The contact angle follows from it by the Young–Dupré equation.", "method": "r²SCAN+rVV10 with PAW at 450 eV, in the DFT code. The learned potential PET-MAD searched for the face's reconstruction and the film's placing, and DFT relaxed the lowest that it found, with the ceramic's lower half held and the film's outer layers rigid. There is no dipole correction. Each material's crystal and surface energy, and an insulator's band edges, were calculated once beforehand, and aren't among this design's timed runs.", "check_against_measurements": {"summary": "The work of adhesion was compared with published wetting, mostly read at second hand (Samsonov 1980, Xiao 1996, Nicholas 1998, Frage 2002, and others). Nearly all is of liquid drops, whose works were divided by 0.78, the median ratio of the liquids' measured tensions to the calculated surface energies. Only six pairs on these crystals were scored, too few for a verdict. Changes between Ag, Cu, Co and Ni on TiN were 0.89 J/m² off, against 1.68 for predicting none. The one change of substrate was 2.7 J/m² off, against a single doubtful angle for Co on ZrN, so the least change is supported only for a change of metal. On TiN and TiC, Ag, Cu, Co and Sn came out 0.5 to 1.2 J/m² too high. Pairs that reacted in the laboratory or were disputed were left out, though some are allowed here, such as Co on TiC. The angle was not scored, and the height is unchecked. Those six are all on the rock salt structure. Two that were found later, Cu on Mo₂C and Ag on Ti₂SnC, were missed by 0.1 and 0.2 J/m². The second was calculated to wet fully, so its value is just twice silver's surface energy. The other structures are unchecked, as are films of Sb, Bi and compounds.", "properties": {"work of adhesion": {"bar": "missed, with an error in a change of 1.30 J/m² where at most 0.45 was allowed, on 4 independent changes where 8 were needed", "least_change_taken_as_resolved": "1.5 J/m²"}}}, "warnings": ["This face's ending names its highest atoms, or an ionic crystal's highest cation, which needn't make up its whole outer plane."], "work_of_adhesion_J_per_m2": 0.53, "work_to_part_J_per_m2": 1.0, "work_to_part_before_sides_relax_J_per_m2": 1.01, "work_to_part_by_PET_MAD_J_per_m2": 0.88, "given_back_as_sides_relax_J_per_m2": {"film": 0.01, "ceramic": 0.01}, "contact_angle_degrees": 0, "metal_surface_energy_J_per_m2": 0.26, "ceramic_surface_energy_mean_of_both_faces_J_per_m2": 2.72, "first_layer_above_highest_ceramic_atom_angstrom": 2.79, "first_layer_to_nearest_ceramic_atom": {"Na–Al": {"least_angstrom": 3.0, "mean_angstrom": 3.12, "film_atoms": 7, "film_atoms_near_the_least": 7, "near_means_within_angstrom": 0.35}, "Na–V": {"least_angstrom": 4.97, "mean_angstrom": 5.11, "film_atoms": 7, "film_atoms_near_the_least": 7, "near_means_within_angstrom": 0.35}, "Na–C": {"least_angstrom": 6.11, "mean_angstrom": 6.23, "film_atoms": 7, "film_atoms_near_the_least": 7, "near_means_within_angstrom": 0.35}}, "in_the_top_angstrom_of_a_cell_of_the_bare_face": "1 Al", "area_angstrom2": 86.2, "film_principal_strains": [0.0158, -0.0324], "angle_as_laid_between_film_shortest_in_plane_bond_and_face_shortest_repeat_degrees": 23.4, "k_mesh": [5, 2, 1], "crystals": ["V₂AlC is indexed in P63/mmc, with a = 2.880 Å, c = 13.098 Å, as DFT relaxed it. It started from the Materials Project's entry mp-1025497, which PET-MAD relaxed first."], "structure_relaxed_by_PET_MAD": {"cell_angstrom": [[2.88, 4.988, 0.0], [-11.52, 9.977, 0.0], [0.0, 0.0, 33.712]], "elements": ["Al", "Al", "Al", "Al", "Al", "Al", "Al", "Al", "Al", "Al", "Al", "Al", "V", "V", "V", "V", "V", "V", "V", "V", "V", "V", "V", "V", "C", "C", "C", "C", "C", "C", "C", "C", "C", "C", "C", "C", "V", "V", "V", "V", "V", "V", "V", "V", "V", "V", "V", "V", "Al", "Al", "Al", "Al", "Al", "Al", "Al", "Al", "Al", "Al", "Al", "Al", "V", "V", "V", "V", "V", "V", "V", "V", "V", "V", "V", "V", "C", "C", "C", "C", "C", "C", "C", "C", "C", "C", "C", "C", "V", "V", "V", "V", "V", "V", "V", "V", "V", "V", "V", "V", "Na", "Na", "Na", "Na", "Na", "Na", "Na", "Na", "Na", "Na", "Na", "Na", "Na", "Na", "Na", "Na", "Na", "Na", "Na", "Na", "Na", "Na", "Na", "Na", "Na", "Na", "Na", "Na"], "positions_angstrom": [[-8.636, 8.316, 16.469], [-7.201, 10.818, 16.47], [-4.355, 10.828, 16.428], [-5.733, 8.298, 16.467], [-2.872, 8.343, 16.473], [-4.326, 5.805, 16.482], [-2.896, 3.326, 16.388], [-1.434, 5.812, 16.519], [1.456, 5.846, 16.474], [-0.012, 3.31, 16.489], [-8.669, 13.317, 16.483], [-10.05, 10.787, 16.41], [-7.197, 9.144, 14.289], [-5.762, 11.64, 14.282], [-5.757, 6.65, 14.287], [-4.32, 9.142, 14.286], [-4.325, 4.16, 14.283], [-2.876, 6.648, 14.3], [-1.435, 4.159, 14.291], [-0.002, 6.643, 14.289], [-0.0, 1.664, 14.288], [1.441, 4.155, 14.296], [-10.08, 9.139, 14.285], [-8.635, 11.641, 14.285], [-8.641, 9.975, 13.158], [-7.201, 12.47, 13.151], [-7.2, 7.482, 13.157], [-5.761, 9.975, 13.156], [-5.763, 4.989, 13.154], [-4.318, 7.48, 13.16], [-2.88, 4.988, 13.162], [-1.441, 7.481, 13.162], [-1.443, 2.494, 13.161], [0.001, 4.986, 13.158], [-0.002, -0.001, 13.16], [1.439, 2.494, 13.16], [-8.639, 8.312, 12.024], [-7.201, 10.803, 12.024], [-4.32, 10.805, 12.025], [-5.76, 8.31, 12.026], [-2.88, 8.308, 12.028], [-4.318, 5.818, 12.028], [-2.88, 3.322, 12.03], [-1.442, 5.817, 12.03], [1.439, 5.816, 12.028], [-0.001, 3.322, 12.028], [-8.643, 13.301, 12.026], [-10.082, 10.805, 12.028], [-7.2, 9.145, 9.853], [-5.76, 11.639, 9.853], [-5.76, 6.651, 9.853], [-4.32, 9.145, 9.853], [-4.32, 4.157, 9.853], [-2.88, 6.651, 9.853], [-1.44, 4.157, 9.853], [0.0, 6.651, 9.853], [0.0, 1.663, 9.853], [1.44, 4.157, 9.853], [-10.08, 9.145, 9.853], [-8.64, 11.639, 9.853], [-8.642, 8.315, 7.694], [-7.202, 10.81, 7.694], [-4.322, 10.81, 7.694], [-5.762, 8.315, 7.694], [-2.882, 8.315, 7.694], [-4.322, 5.821, 7.694], [-2.882, 3.327, 7.694], [-1.442, 5.821, 7.694], [1.438, 5.821, 7.694], [-0.002, 3.327, 7.694], [-8.642, 13.304, 7.694], [-10.082, 10.809, 7.694], [-8.642, 9.979, 6.545], [-7.202, 12.473, 6.545], [-7.202, 7.484, 6.545], [-5.762, 9.979, 6.545], [-5.762, 4.99, 6.545], [-4.322, 7.484, 6.545], [-2.882, 4.99, 6.545], [-1.442, 7.484, 6.545], [-1.442, 2.496, 6.545], [-0.002, 4.99, 6.545], [-0.002, 0.002, 6.545], [1.438, 2.496, 6.545], [-7.202, 9.148, 5.5], [-5.762, 11.642, 5.5], [-5.762, 6.653, 5.5], [-4.322, 9.148, 5.5], [-4.322, 4.159, 5.5], [-2.882, 6.653, 5.5], [-1.442, 4.159, 5.5], [-0.002, 6.653, 5.5], [-0.002, 1.665, 5.5], [1.438, 4.159, 5.5], [-10.082, 9.148, 5.5], [-8.642, 11.642, 5.5], [-0.178, 11.836, 19.23], [-3.367, 10.356, 19.234], [-4.066, 14.06, 19.215], [-7.304, 12.605, 19.208], [-7.909, 16.32, 19.248], [-11.071, 14.803, 19.241], [0.196, 8.33, 19.329], [-1.289, 5.87, 22.28], [-1.685, 9.421, 22.281], [-2.104, 12.986, 22.206], [-5.401, 11.561, 22.197], [-5.849, 15.148, 22.216], [-9.132, 13.721, 22.226], [-9.534, 17.28, 22.308], [-0.253, 11.94, 25.236], [-3.544, 10.514, 25.236], [-3.956, 14.078, 25.236], [-7.247, 12.652, 25.236], [-7.659, 16.215, 25.236], [-10.95, 14.79, 25.236], [0.158, 8.377, 25.236], [-1.282, 5.882, 28.212], [-1.693, 9.446, 28.212], [-2.104, 13.009, 28.212], [-5.396, 11.583, 28.212], [-5.807, 15.146, 28.212], [-9.099, 13.721, 28.212], [-9.51, 17.284, 28.212]]}, "structure_relaxed_by_DFT": {"cell_angstrom": [[2.88, 4.988, 0.0], [-11.52, 9.977, 0.0], [0.0, 0.0, 33.712]], "elements": ["Al", "Al", "Al", "Al", "Al", "Al", "Al", "Al", "Al", "Al", "Al", "Al", "V", "V", "V", "V", "V", "V", "V", "V", "V", "V", "V", "V", "C", "C", "C", "C", "C", "C", "C", "C", "C", "C", "C", "C", "V", "V", "V", "V", "V", "V", "V", "V", "V", "V", "V", "V", "Al", "Al", "Al", "Al", "Al", "Al", "Al", "Al", "Al", "Al", "Al", "Al", "V", "V", "V", "V", "V", "V", "V", "V", "V", "V", "V", "V", "C", "C", "C", "C", "C", "C", "C", "C", "C", "C", "C", "C", "V", "V", "V", "V", "V", "V", "V", "V", "V", "V", "V", "V", "Na", "Na", "Na", "Na", "Na", "Na", "Na", "Na", "Na", "Na", "Na", "Na", "Na", "Na", "Na", "Na", "Na", "Na", "Na", "Na", "Na", "Na", "Na", "Na", "Na", "Na", "Na", "Na"], "positions_angstrom": [[-8.637, 8.305, 16.4], [-7.197, 10.822, 16.399], [-4.361, 10.822, 16.349], [-5.727, 8.289, 16.403], [-2.87, 8.346, 16.398], [-4.329, 5.796, 16.412], [-2.904, 3.326, 16.323], [-1.431, 5.808, 16.457], [1.457, 5.841, 16.403], [-0.01, 3.306, 16.418], [-8.674, 13.315, 16.414], [-10.055, 10.785, 16.347], [-7.199, 9.144, 14.251], [-5.765, 11.642, 14.238], [-5.758, 6.65, 14.246], [-4.322, 9.142, 14.243], [-4.328, 4.161, 14.239], [-2.878, 6.649, 14.26], [-1.436, 4.159, 14.251], [-0.003, 6.642, 14.249], [-0.001, 1.664, 14.246], [1.438, 4.156, 14.253], [-10.081, 9.137, 14.245], [-8.636, 11.641, 14.244], [-8.641, 9.975, 13.126], [-7.202, 12.47, 13.114], [-7.2, 7.483, 13.123], [-5.762, 9.975, 13.121], [-5.764, 4.989, 13.118], [-4.318, 7.479, 13.126], [-2.88, 4.988, 13.128], [-1.442, 7.481, 13.127], [-1.443, 2.494, 13.128], [-0.0, 4.986, 13.123], [-0.002, -0.001, 13.126], [1.439, 2.494, 13.125], [-8.64, 8.315, 11.994], [-7.202, 10.805, 11.994], [-4.322, 10.808, 11.993], [-5.761, 8.312, 11.995], [-2.881, 8.311, 11.995], [-4.319, 5.82, 11.995], [-2.881, 3.325, 11.999], [-1.442, 5.819, 11.998], [1.439, 5.82, 11.997], [-0.002, 3.324, 11.997], [-8.644, 13.303, 11.994], [-10.082, 10.807, 11.997], [-7.2, 9.145, 9.853], [-5.76, 11.639, 9.853], [-5.76, 6.651, 9.853], [-4.32, 9.145, 9.853], [-4.32, 4.157, 9.853], [-2.88, 6.651, 9.853], [-1.44, 4.157, 9.853], [0.0, 6.651, 9.853], [0.0, 1.663, 9.853], [1.44, 4.157, 9.853], [-10.08, 9.145, 9.853], [-8.64, 11.639, 9.853], [-8.642, 8.315, 7.694], [-7.202, 10.81, 7.694], [-4.322, 10.81, 7.694], [-5.762, 8.315, 7.694], [-2.882, 8.315, 7.694], [-4.322, 5.821, 7.694], [-2.882, 3.327, 7.694], [-1.442, 5.821, 7.694], [1.438, 5.821, 7.694], [-0.002, 3.327, 7.694], [-8.642, 13.304, 7.694], [-10.082, 10.809, 7.694], [-8.642, 9.979, 6.545], [-7.202, 12.473, 6.545], [-7.202, 7.484, 6.545], [-5.762, 9.979, 6.545], [-5.762, 4.99, 6.545], [-4.322, 7.484, 6.545], [-2.882, 4.99, 6.545], [-1.442, 7.484, 6.545], [-1.442, 2.496, 6.545], [-0.002, 4.99, 6.545], [-0.002, 0.002, 6.545], [1.438, 2.496, 6.545], [-7.202, 9.148, 5.5], [-5.762, 11.642, 5.5], [-5.762, 6.653, 5.5], [-4.322, 9.148, 5.5], [-4.322, 4.159, 5.5], [-2.882, 6.653, 5.5], [-1.442, 4.159, 5.5], [-0.002, 6.653, 5.5], [-0.002, 1.665, 5.5], [1.438, 4.159, 5.5], [-10.082, 9.148, 5.5], [-8.642, 11.642, 5.5], [-0.195, 11.852, 19.217], [-3.422, 10.398, 19.237], [-4.041, 14.06, 19.21], [-7.325, 12.638, 19.224], [-7.876, 16.295, 19.258], [-11.024, 14.781, 19.242], [0.19, 8.335, 19.32], [-1.291, 5.868, 22.251], [-1.692, 9.423, 22.276], [-2.107, 12.986, 22.199], [-5.405, 11.563, 22.206], [-5.846, 15.143, 22.215], [-9.133, 13.718, 22.231], [-9.533, 17.276, 22.302], [-0.255, 11.94, 25.246], [-3.547, 10.514, 25.246], [-3.958, 14.077, 25.246], [-7.25, 12.652, 25.246], [-7.661, 16.215, 25.246], [-10.952, 14.79, 25.246], [0.156, 8.376, 25.246], [-1.284, 5.882, 28.222], [-1.695, 9.445, 28.222], [-2.107, 13.008, 28.222], [-5.398, 11.583, 28.222], [-5.81, 15.146, 28.222], [-9.101, 13.721, 28.222], [-9.512, 17.284, 28.222]]}, "work_of_adhesion_is_capped": "The calculated work to part is larger than the metal's own work of cohesion, so the work of adhesion is the latter. The work to part is the interface's, and a margin of under about 0.1 J/m² doesn't settle which would break first.", "run_times": ["search of a film's placings with PET-MAD (124 atoms): 71 s on 16 vCPUs (AMD EPYC).", "r²SCAN+rVV10 relaxation of a slab, 5 runs (28 to 124 atoms): 21 to 189 s each on 16 vCPUs (AMD EPYC)."]}